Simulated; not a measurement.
{"fragment": "Ru(CH2CHCH2)(CH2CHCH)", "formula": "RuC6H9", "face": "Ru(0001)", "about": "Part of a network of reactions for the thermal atomic layer deposition of Ru on itself. The slab was cut from the crystal at rev-vdW-DF2's lattice (a = 2.711, c = 4.276 Å), and is 6.4 Å thick, with its lowest 50% of atoms held. In rev-vdW-DF2's tests of this slab with Cl, CO and an adatom, a finer k-mesh than the energies' moved an energy of adsorption by up to 0.01 eV (0.5%), a wider cell (where the site was the same) by 0.01 eV (0.6%), and more held layers by 0.07 eV (3.3%), where the percentages are of those energies' mean size.", "method": "Plane-wave PAW DFT. rev-vdW-DF2 made the structures and vibrations, from starts that learned potentials proposed, and r²SCAN+rVV10, optB88-vdW and RPBE are single points on those structures. optB88-vdW is close kin to rev-vdW-DF2, so their agreement shows little, and RPBE has no dispersion, so it binds large fragments too weakly. A star marks what is adsorbed. Each fragment is alone in its cell on a clean face, where a film that grows is crowded and rough. Energies are electronic, with no zero-point energy unless they say so. The slab is Ru64, with its lowest 32 atoms held, in a cell of 1.02 nm² by 25 Å, with a dipole correction. Its k-mesh is 2×2 shifted for structures and 3×3 shifted for energies, which are extrapolated from a Gaussian smearing of 0.2 eV. Each energy had a search for lower electronic states. rev-vdW-DF2's also tested for a magnet, and the other methods have spin only where it found one. Free molecules and solids were relaxed in rev-vdW-DF2 too, in cells and meshes of their own, and each method has one cutoff for them and the slab. Atoms count as bonded within 1.22 times the sum of their covalent radii plus 0.1 Å, and hollows of different stacking aren't told apart. Wavenumbers are with the slab held still, so by the reduced mass the stretch of a bond to one of its atoms is too low, by up to about half where that atom is much the lighter.", "search": "The learned potential PET-MAD relaxed 112 starts, which were made by docking it at random sites. It then tried 96 changes to the lowest. Another learned potential relaxed 144 more starts. DFT relaxed 5 of the proposed structures.", "known_errors": ["Against 9 binding energies of H, O and small molecules on Ru, Rh and Ir, derived from measurements, the mean absolute error was 0.33 eV (29% of the mean size) in rev-vdW-DF2, 0.49 (43%) in r²SCAN+rVV10, 0.33 (29%) in optB88-vdW and 0.29 (25%) in RPBE. In rev-vdW-DF2, all of them were too strong. RPBE's error is mostly that of NH₃ and two alkanes, which it binds too weakly or not at all. In rev-vdW-DF2, 7 differences between them of over 0.2 eV (0.61 on average) were 25% off, and 100% had the right sign. So rev-vdW-DF2 missed our pass mark (0.2 eV and 25%, with differences under 50% off and 85% right in sign). Trends between faces are barely tested. No measured case had a halogen, a precursor or a large ligand, or was on Mo or a compound.", "In all 26 whole reactions that were checked against tabulated enthalpies (of metal halides, carbonyls and RuO₄), all four methods put the way from the gaseous precursor to the film too far uphill, by a mean 1.6 to 1.9 eV a molecule (47% to 57% of the mean size). Their spread doesn't show this error, and how it's shared among the steps is unknown.", "A random 75 early fragments were searched again, about three times as hard and from another seed. In rev-vdW-DF2 that found a state over 0.1 eV lower (3% of a mean formation energy) in 6 of them, by at most 0.8 eV. The larger ones among them had had about 50 to 65 starts on PET-MAD, where later ones have 112."], "first_starts_that_became_something_else_on_PET-MAD": {"RuH(CH2CHCH2)(CHCHCH)*": 2, "RuH2(CH2CHCH)(CHCHCH)*": 1, "Ru(CH2CHCH)2* + H*": 1}, "formation_energy_eV": {"reaction": "Ru(solid) + 6 CH4(g) → Ru(CH2CHCH2)(CH2CHCH)* + 7.5 H2(g)", "rev-vdW-DF2": 4.83, "r²SCAN+rVV10": 5.12, "optB88-vdW": 4.92, "RPBE": 7.29, "range": "2.46 eV, 44% of their mean size (0.29 eV without RPBE)", "signs": "agree"}, "in_rev-vdW-DF2": {"bonded": "Ru to 4 Ru; C to 3 Ru; H to 1 Ru; C to 1 Ru (×4)", "bonds_to_the_slab_Å": {"Ru1–Ru(s)": [2.35, 2.4, 2.85, 3.15], "C2–Ru(s)": [2.26, 2.31, 2.46], "H4–Ru(s)": [2.02], "C5–Ru(s)": [2.27], "C10–Ru(s)": [2.13], "C12–Ru(s)": [2.46], "C14–Ru(s)": [2.18]}, "own_bonds_Å": {"C2–H4": 1.14, "C2–C5": 1.45, "Ru1–C7": 2.08, "C5–C7": 1.47, "Ru1–C10": 2.0, "C10–C12": 1.45, "C12–C14": 1.43}, "bader_charge_e": -0.59, "bader_charges_e": {"Ru1": 0.35, "C2": -0.28, "C5": -0.1, "C7": -0.2, "C10": -0.35, "C12": -0.11, "C14": -0.14}, "work_function_eV": {"clean": 5.3, "with_it": 4.24}, "d_band_centre_of_the_bonded_atoms_when_clean_eV": -1.46, "largest_move_of_a_slab_atom_Å": 0.16, "wavenumbers_cm-1": "78 85 103 130 170 189 202 209 260 281 358 375 432 462 480 516 564 599 678 695 699 767 844 897 914 915 929 1002 1008 1069 1133 1165 1167 1181 1238 1327 1345 1378 1411 2503 2675 2831 2910 2947 2984 2993 3023 3074", "poses_and_their_eV_above_it_on_the_structures_mesh": [["Ru to 4 Ru; C to 3 Ru; H to 1 Ru; C to 1 Ru (×4)", 0.0], ["Ru to 4 Ru; C to 3 Ru; H to 1 Ru; C to 1 Ru (×4)", 0.07], ["Ru to 3 Ru; C to 1 Ru (×2); C to 2 Ru; H to 1 Ru", 0.07], ["Ru to 3 Ru; C to 1 Ru (×3)", 0.08]], "structure_Å": "Ru1 0.00 0.00 1.88; C2 -2.39 2.79 1.78; H3 -1.50 3.42 2.09; H4 -3.34 3.38 2.00; C5 -2.38 1.47 2.38; H6 -3.36 1.01 2.58; C7 -1.26 0.99 3.20; H8 -1.56 0.25 3.96; H9 -0.64 1.80 3.63; C10 1.81 -0.81 2.13; H11 1.85 -1.78 2.66; C12 3.03 -0.04 2.14; H13 3.96 -0.62 2.33; C14 3.16 1.39 2.25; H15 4.12 1.76 2.61; H16 2.29 1.95 2.59; Ru(s) -1.01 -1.20 0.06; Ru(s) -2.28 1.27 0.12; Ru(s) 1.85 -1.13 0.03; Ru(s) 0.48 1.38 0.04; Ru(s) -3.62 3.62 0.02; Ru(s) -0.90 3.64 0.02; Ru(s) 3.20 1.27 0.06"}, "run_times": ["a search for a fragment's poses with the learned potential PET-MAD (80 atoms): 571 s on 16 vCPUs (AMD EPYC).", "relaxations with a learned potential, and not DFT (80 atoms): 11 s on one shared H100.", "rev-vdW-DF2 relaxation of a slab, 6 runs (64 to 80 atoms): 29 to 339 s each on 16 vCPUs (AMD EPYC, Intel Xeon).", "rev-vdW-DF2 single point on a slab, with a search for lower electronic states, 4 runs (64 to 80 atoms): 18 to 1,072 s each on 16 vCPUs (AMD EPYC, Intel Xeon).", "r²SCAN+rVV10 single point on a slab, with a search for lower electronic states, 2 runs (64 to 80 atoms): 115 to 224 s each on 16 vCPUs (AMD EPYC, Intel Xeon).", "optB88-vdW single point on a slab, with a search for lower electronic states, 2 runs (64 to 80 atoms): 35 to 70 s each on 16 vCPUs (AMD EPYC).", "RPBE single point on a slab, with a search for lower electronic states, 2 runs (64 to 80 atoms): 31 to 43 s each on 16 vCPUs (AMD EPYC).", "rev-vdW-DF2 force constants of an adsorbate by finite differences in the DFT code, 3 runs (80 atoms): 613 to 1,655 s each on 16 vCPUs (AMD EPYC, Intel Xeon)."]}